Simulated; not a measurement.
{"formula": "La3N2Cl3", "space_group": "Cmcm", "property": "electric field gradients and quadrupole couplings", "method": {"name": "r²SCAN+rVV10", "program": "dft", "known_error": "In our tests on 74 crystals, 83 quadrupole couplings of various elements lay typically 10% from the measured ones, and within 25% four times in five, though small ones can be far off."}, "notes": ["The gradients are for atoms at rest. Vzz is the tensor's principal value of largest size. A coupling is the size of eQVzz/h, for the isotope's tabulated quadrupole moment Q (Stone, IAEA, INDC(NDS)-0833, 2021). A site's number counts its element's sites in the structure's order.", "The remaining notes are on the crystal's structure and ground state.", "The gap in r²SCAN+rVV10 is typically 20 to 30% too narrow, by our tests."], "caution": "Some of these results are doubtful; see the notes after them.", "values": {"sites": {"La1": {"Vzz_1e21_V_per_m2": -34.9, "asymmetry": 0.44, "isotope": "139La", "quadrupole_coupling_size_MHz": 174, "highest_NQR_line_MHz": 36.5}, "La2": {"Vzz_1e21_V_per_m2": 13.9, "asymmetry": 0.21, "isotope": "139La", "quadrupole_coupling_size_MHz": 69.5, "highest_NQR_line_MHz": 14.8}, "N": {"Vzz_1e21_V_per_m2": -0.71, "asymmetry": 0.97, "isotope": "14N", "quadrupole_coupling_size_MHz": 0.35, "highest_NQR_line_MHz": 0.347}, "Cl1": {"Vzz_1e21_V_per_m2": 4.08, "asymmetry": 0.41, "Vzz_axis": "along b", "isotope": "35Cl", "quadrupole_coupling_size_MHz": 8.06, "highest_NQR_line_MHz": 4.14}, "Cl2": {"Vzz_1e21_V_per_m2": -4.57, "asymmetry": 0.0, "Vzz_axis": "at 40° to its shortest bond (to La)", "isotope": "35Cl", "quadrupole_coupling_size_MHz": 9.03, "highest_NQR_line_MHz": 4.52}}}, "structure": {"cell": {"a": 3.947, "b": 13.314, "c": 13.571}, "sites": [["La", "4c", 0, 0.2003, 0.25], ["La", "8f", 0, 0.1456, 0.5394], ["N", "8f", 0, 0.2638, 0.0881], ["Cl", "4c", 0, 0.8606, 0.25], ["Cl", "8f", 0, 0.449, 0.6202]], "relaxed_in": "r²SCAN+rVV10", "starting_structure": "a calculated one from the Alexandria database"}, "ground_state": {"method": "r²SCAN+rVV10", "program": "dft", "energy_above_hull_meV_per_atom": 39, "magnetic_order": "none"}, "notes_on_the_results": {"notes": ["By Löwdin's projections, Cl1's p orbital along the axis of Vzz holds 1.77 electrons, and the two across it 1.78 each on average; Cl2's p orbital along the axis of Vzz holds 1.86 electrons, and the two across it 1.81 each on average. These counts move charge from anions to cations, so they compare only between sites with like neighbours, and to about 0.03 electron. In our tests an imbalance of under 0.2 electron followed the gradient poorly.", "Where the asymmetry is near 1, Vzz's sign and axis say little.", "The remaining notes are on the crystal's structure and ground state.", "The crystal's strongest bonds, judged by their lengths, formed layers before its relaxation, and now form a three-dimensional network."]}, "run_times": {"this_property": ["r²SCAN+rVV10 single point with electric field gradients (16 atoms, 180 k-points): 10 s on 16 vCPUs (Intel Xeon).", "r²SCAN+rVV10 single point (16 atoms, 180 k-points): 15 s on 16 vCPUs (Intel Xeon).", "Together these used 6.7 vCPU-minutes."]}}